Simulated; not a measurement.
{"formula": "Ba3Ge4", "space_group": "Cmmm", "property": "Bader charges", "method": {"name": "r²SCAN, with Bader's analysis of the density", "program": "our DFT code", "known_error": "In our tests on over 100 crystals, our DFT code's and VASP's mean charges of an element differed by 0.01 e in the median, and by about 0.3 e at most, in perchlorates, where our DFT code's match a calculation with all the electrons."}, "notes": ["Sites are numbered by element in the order of the structure's list, and are given only where an element's atoms differ by 0.05 e or more.", "A Bader charge is not an oxidation state: in a salt it's usually smaller, and in an alloy it also counts how the atoms share the space.", "Our own script averages the atoms' charges, and gives any maximum of the density on a bond between two like atoms of a non-metal or metalloid to those atoms."], "caution": "The crystal's structure or ground state is in some doubt; see the notes after the results.", "structure": {"cell": {"a": 11.826, "b": 12.288, "c": 12.175}, "sites": [["Ba", "4g", 0.1624, 0, 0], ["Ba", "4j", 0, 0.3419, 0.5], ["Ba", "4k", 0, 0, 0.3248], ["Ba", "4l", 0, 0.5, 0.1604], ["Ba", "8m", 0.25, 0.25, 0.2561], ["Ge", "8n", 0, 0.2071, 0.1385], ["Ge", "8o", 0.3023, 0, 0.3492], ["Ge", "8p", 0.1386, 0.2971, 0], ["Ge", "8q", 0.1952, 0.1036, 0.5]], "relaxed_in": "r²SCAN", "starting_structure": "a measured one from the Crystallography Open Database"}, "values": {"mean_charges_e": {"Ba": 1.21, "Ge": -0.91}, "charges_of_unlike_sites_e": {"Ge1": -1.06, "Ge2": -1.13, "Ge3": -0.72, "Ge4": -0.72}, "mean_basin_volumes_Å3": {"Ba": 30.2, "Ge": 32.6}}, "ground_state": {"method": "r²SCAN", "program": "our DFT code", "energy_above_hull_meV_per_atom": 0, "magnetic_order": "none"}, "notes_on_the_results": {"notes": ["The remaining notes are on the crystal's structure and ground state.", "In r²SCAN, a gap as narrow as this crystal's is often half the real one, or less."]}, "run_times": {"this_property": ["Our DFT code, r²SCAN single point with Bader charges (28 atoms, 63 k-points): 31 s on 16 vCPUs (AMD EPYC)."]}}